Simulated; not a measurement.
{"material": "amorphous Sn₄₆In₂₇Hf₁₆Ga₁₁ oxide", "nominal_atomic_percent": {"Ga": 3.91, "Hf": 5.69, "In": 9.61, "O": 64.41, "Sn": 16.37}, "how_its_cells_were_made": "The learned potential PET-MAD-S 1.6 cooled 6 melts of about 103 atoms (starting temperature 3500 to 4000 K) at 78 to 88 K/ps, with its pressure corrected to DFT's, to 45% of their starting temperature, and then to 300 K in a few ps. VASP, in r²SCAN+rVV10 without spin, then relaxed each glass's atoms and volume at 0 K. Springs kept the hot anions from pairing. So fast a quench leaves more disorder than a real glass has, and the composition may really crystallise or unmix.", "cell": "Number 4 of 6. One cell's values scatter about the glass's.", "atoms_in_the_cell": {"Ga": 4, "Hf": 6, "In": 10, "O": 67, "Sn": 17}, "structure": {"method": "A learned potential's quench, last relaxed in r²SCAN+rVV10 by our DFT code.", "cubic_cell_side_angstrom": 10.984, "positions_angstrom": {"Ga": [[3.4, 5.81, 1.81], [6.14, 10.94, 5.68], [10.51, 0.29, 2.09], [9.7, 2.75, 3.55]], "Hf": [[0.82, 0.54, 5.38], [2.26, 0.61, 0.9], [4.13, 5.79, 4.91], [3.4, 2.64, 6.37], [3.37, 9.53, 5.92], [0.84, 9.12, 9.11]], "In": [[6.08, 1.73, 8.47], [6.06, 3.21, 1.11], [1.76, 8.7, 3.1], [9.64, 0.16, 9.83], [9.04, 10.03, 6.51], [0.11, 3.15, 0.51], [5.83, 8.83, 8.39], [3.27, 6.62, 8.0], [0.73, 4.54, 7.97], [10.84, 5.59, 2.82]], "O": [[6.74, 3.72, 3.0], [10.06, 6.85, 6.35], [8.67, 5.98, 3.88], [10.97, 6.92, 8.89], [4.26, 3.53, 4.49], [5.06, 9.99, 6.88], [8.32, 7.28, 10.07], [10.59, 9.28, 10.7], [3.99, 10.21, 1.03], [3.01, 7.7, 1.87], [5.59, 3.28, 10.03], [3.48, 1.32, 2.47], [7.05, 5.01, 0.86], [7.44, 0.66, 6.93], [2.9, 7.7, 4.94], [5.19, 1.71, 6.08], [5.08, 6.17, 3.17], [1.42, 2.36, 1.91], [5.82, 6.25, 8.97], [2.2, 2.23, 10.43], [0.43, 7.31, 3.85], [3.92, 3.89, 1.27], [9.9, 3.94, 7.16], [1.74, 5.89, 6.66], [1.9, 8.58, 7.3], [3.91, 8.33, 8.99], [9.95, 9.18, 8.2], [1.17, 10.32, 1.91], [1.62, 2.72, 7.53], [6.89, 3.34, 7.36], [0.39, 0.15, 8.6], [6.21, 5.03, 5.25], [4.15, 4.48, 6.89], [8.79, 1.35, 2.4], [1.52, 5.25, 1.2], [2.61, 5.15, 3.5], [8.37, 3.02, 5.09], [2.56, 0.37, 6.75], [10.07, 0.98, 6.38], [7.6, 8.56, 7.44], [4.83, 6.89, 6.56], [10.94, 9.56, 5.57], [7.67, 9.91, 4.94], [3.92, 2.12, 8.45], [10.34, 6.86, 1.13], [2.16, 10.26, 4.45], [2.06, 2.25, 4.88], [9.49, 9.67, 2.38], [7.46, 7.42, 1.6], [10.82, 1.17, 3.75], [6.41, 1.07, 3.95], [2.56, 5.1, 9.34], [2.35, 10.5, 10.04], [1.86, 7.77, 10.37], [4.76, 10.09, 4.48], [6.46, 9.88, 2.19], [10.65, 4.23, 4.48], [5.8, 8.57, 10.68], [5.87, 1.19, 1.17], [4.47, 6.38, 0.3], [8.54, 1.76, 9.09], [5.82, 10.87, 9.34], [9.87, 3.85, 2.02], [10.9, 4.44, 9.94], [8.03, 5.81, 7.2], [10.87, 1.04, 0.39], [8.19, 10.13, 10.98]], "Sn": [[6.5, 6.62, 10.82], [7.96, 10.73, 3.2], [9.21, 5.11, 5.63], [9.04, 7.34, 8.16], [7.04, 5.76, 2.81], [0.63, 6.21, 10.69], [6.11, 5.26, 7.28], [8.76, 2.28, 7.15], [3.7, 8.32, 0.05], [4.93, 0.07, 2.79], [9.09, 8.4, 0.75], [2.74, 3.12, 3.15], [0.83, 7.61, 5.81], [6.26, 10.47, 0.21], [3.64, 3.63, 10.12], [6.29, 2.99, 4.82], [2.14, 1.08, 8.67]]}}, "density": {"method": "The volume that VASP's r²SCAN+rVV10 gave after the learned potential's quench.", "known_error": "It was 4% from the measured density (root mean square) in 45 oxide glasses and dense films.", "g_per_cm3": 7.0}, "thermal_conductivity": {"method": "Calculated by the harmonic theory of Allen and Feldman, in r²SCAN+rVV10 without spin, by our plane-wave PAW DFT code. That relaxed the cell's atoms again at its volume, to 0.003 eV/Å, and found its force constants by perturbation theory, at 500 eV and Γ. They were interpolated to 4×4×4 wavevectors, with the long-ranged forces of the Born charges. A mode's diffusivity sums its couplings to the others by the heat flux, and we gave that sum's delta function a Gaussian's standard deviation of 1 meV, which is four spacings of the lower half of the modes. The modes have Bose–Einstein statistics, and the structure is frozen at every temperature. Anharmonicity, the long free paths of sound waves, any electrons' heat and a film's interfaces are left out.", "known_error": "It usually reads low, and it failed its check on films. For about 55 bulk oxide glasses at room temperature, it gave a median 0.8 of the measured value, and 0.65 to 1.1 for eight in ten. About a quarter of those were measured as diffusivities, which we multiplied by our own heat capacities. For 19 oxide and nitride films the median was 0.8 too, but that range was 0.5 to 1.6, and it predicted the changes between one laboratory's films no better than assuming none. In–Zn and In–Ga–Zn oxides read 0.45 to 0.75, and no oxide of Hf or Zr could be checked. Other temperatures are nearly unchecked, and the cold values can be much lower still, as Si₃N₄'s was at 100 K.", "at_300_k_w_per_m_k": 0.788, "along_x_y_and_z_at_300_k_w_per_m_k": [0.738, 0.786, 0.84], "by_temperature_w_per_m_k": {"100 K": 0.417, "150 K": 0.561, "200 K": 0.664, "250 K": 0.737, "300 K": 0.788, "400 K": 0.851, "500 K": 0.885, "600 K": 0.906}}, "dielectric_response": {"method": "Perturbation theory in r²SCAN+rVV10 by our DFT code, on a shifted 2×2×2 mesh, with the ions' part from the harmonic modes at Γ. One soft mode can dominate that part in a cell.", "known_error": "These weren't themselves checked against measurements. In 356 oxide cells both constants were a median 2% above those of a method in VASP, whose static constant erred by about 25% against measured oxides. That one was 1.6 to 1.8 times too high for five of nine films with much La or Zr, and only 0.4 to 0.6 of the four highest measured constants, those of Nb₂O₅, SrTa₂O₆, LaLuO₃ and a bismuth borate.", "electronic_dielectric_constant": 4.2, "static_dielectric_constant": 16.3, "mean_born_charges_e": {"Ga": 3.17, "Hf": 4.82, "In": 3.36, "O": -2.16, "Sn": 4.08}}, "run_times": ["r²SCAN+rVV10 relaxation, perturbation theory with a field and Allen–Feldman sums in our DFT code (104 atoms): 660 s on 16 vCPUs (AMD EPYC)."]}